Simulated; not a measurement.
{"formula": "Pa2BeB10", "space_group": "Pbam", "property": "optical response and colour of a metal", "method": {"name": "r²SCAN", "program": "dft", "known_error": "In our tests on 21 metals, its reflectance near 633 nm missed the measured one by 4 percentage points in the median, but by 19 to 28 in copper, TiN and AuAl₂, and in an earlier test by 38 in VN."}, "notes": ["The spectrum is that of independent particles, without local fields or spin–orbit coupling. The free electrons' damping isn't calculated, but taken as 0.1 eV. The transitions between bands are smeared by 0.1 eV, and their lifetimes, which would smooth peaks and dips, are left out.", "A reflectance is a flat surface's at normal incidence, and the colour is that of its mirror reflection in daylight. They and ε are means over polarisations. The film is free-standing and has that mean ε, and the sunlight is AM1.5G. The sphere is far smaller than the wavelength, and a value for a range is a mean over photon energy. The dip is the lowest clear local minimum from 390 to 750 nm, and its place is only rough.", "Correlation, which makes the electrons of a narrow f band heavier, is left out, so the real plasma energies are probably lower. r²SCAN misplaces the f levels of Pa, so the transitions from or to them are unreliable.", "The lowest plasmon is taken as the first energy at which ε₁ rises through zero with an ε₂ under 2, or under 5 if that zero is sharp. The strongest peak of energy loss can lie far higher. Over 8 eV ε₁ often grazes zero, so the plasmon can be many eV wide, and another zero could have counted. Its energy hasn't been tested against measurement.", "The remaining notes are on the crystal's structure and ground state.", "Few compounds of Pa have been made, so a missing competing phase is likelier than usual.", "DFT can miss strong correlation in the 5f bands of protactinium, so the real states at the Fermi level may be quite different."], "structure": {"cell": {"a": 5.486, "b": 10.871, "c": 4.094}, "sites": [["Pa", "4g", 0.1972, 0.3654, 0], ["Be", "2b", 0, 0, 0.5], ["B", "4h", 0.0241, 0.1852, 0.5], ["B", "4h", 0.1303, 0.5368, 0.5], ["B", "4h", 0.1602, 0.6971, 0.5], ["B", "8i", 0.1966, 0.111, 0.1982]], "relaxed_in": "r²SCAN", "starting_structure": "a calculated one from the Alexandria database"}, "values": {"unscreened_plasma_energy_of_free_electrons_eV": 3.33, "least_unscreened_plasma_energy_over_polarisations_eV": 3.11, "polarisation_of_plasmon_and_onset": "along c", "lowest_plasmon_eV": 19.39, "interband_onset_eV": null, "reflectance_percent": {"450 nm": 45, "550 nm": 36, "633 nm": 41, "650 nm": 43}, "permittivity_at_633_nm": {"ε1": 2.6, "ε2": 11}, "dip_in_reflectance": {"wavelength_nm": 550, "reflectance_percent": 36}, "interband_ε2": {"0.5 eV": 56, "0.75 eV": 32, "1 eV": 27, "1.25 eV": 23, "1.5 eV": 18, "2 eV": 11, "3 eV": 21, "5 eV": 10}, "colour_CIELAB": {"L*": 67, "a*": 7, "b*": -8, "C*": 11}, "sunlight_absorbed_by_an_opaque_piece_percent": 49, "daylight_through_a_10_nm_film_percent": 39, "width_of_hyperbolic_range_eV": 0.0, "absorption_of_a_small_sphere_in_water_um2_per_um3": {"400 to 700 nm": 12, "700 to 1350 nm": 7.2}, "mean_interband_ε2_from_800_to_2500_nm": 29}, "ground_state": {"method": "r²SCAN", "program": "dft", "energy_above_hull_meV_per_atom": 0, "magnetic_order": "none"}, "notes_on_the_results": {"notes": ["The free electrons' plasma energy is 3.33 eV (3.1 along a, 3.1 along b and 3.7 along c). The plasmon is given for light polarised along c, where the crystal conducts best. That polarisation's ε₁ first rises through zero at 1.21 eV, but with an ε₂ of 19 that is too damped to count as a plasmon. The lowest zero that is sharp, or has little loss, is the plasmon at 19.39 eV.", "Up to 8 eV, the mean ε₂ of the transitions between bands has a local peak of 21 at 3.0 eV. For light polarised along c, the ε₂ of the transitions between bands is already over 1 at 0.3 eV, the lowest energy that is looked at, so no onset is given. A clear window, in which it stays under 1 just above the plasmon, is looked for only where the plasmon lies under 5 eV.", "At 633 nm, depending on the polarisation, it reflects 43% along a, 41% along b and 39% along c, a contrast of 5 points by the unrounded values.", "Between 0.5 and 5 eV, a small sphere of it in water absorbs with its most prominent peak at 2.00 eV, where its cross-section for each volume is 15 μm² per μm³ and ε is 1.4 + 9.8i for the polarisation that absorbs most. By 5 eV that cross-section has risen further, to 40. The sphere's plasmon needs ε₁ near −3.5 and a small ε₂.", "From 1.14 eV to 1.90 eV, ε₁ is negative for one polarisation and positive for another, and that is the widest of several such stretches. But to count as hyperbolic it has to be larger in size than ε₂ in both, and no such range is 0.05 eV wide. Within that stretch it comes nearest at 1.68 eV, where ε is −0.53 + 16i along a, −2.9 + 15i along b and 2.7 + 14i along c."]}, "run_times": {"this_property": ["r²SCAN single point with independent-particle optics (26 atoms, 240 k-points, 120-point k-mesh for the optics, 193 bands, k·p interpolation between the k-points): 57 s on 16 vCPUs (Intel Xeon)."]}}